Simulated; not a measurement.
{"formula": "MgW4O12", "space_group": "P-42m", "property": "phonon spectrum", "method": {"name": "harmonic phonons by finite displacements in r²SCAN+U", "program": "Our DFT code for the forces and phonopy 4.13 for the interpolation, with our own scripts for the force constants and sums", "known_error": "In our tests of r²SCAN, 11 of 136 crystals with a measured structure had an imaginary mode, and in 7 crystals whose lowest mode was at 20i to 73i cm⁻¹, VASP's lay within 9 cm⁻¹ of it."}, "notes": ["The force constants are from frozen waves at 6 distinct wavevectors, on a superlattice that is at least 10 Å across.", "The electrons are smeared by 0.15 eV, which weakens any anomaly that comes from the Fermi surface.", "The zone's boundary is listed only where a wave doubles the cell.", "r²SCAN can invent an imaginary mode in a magnetic metal: in our test it gave a stable ferromagnet (hcp Co) a large one, in two programs.", "The k-points can move a metal's low modes far: in our tests a denser mesh raised one by half in one metal, and made a large imaginary one real in another.", "The spectrum is that of this magnetic state, and weak moments that the real metal lacks could hide an instability.", "The dispersion's lines are in the reciprocal axes of the conventional cell, and run from Γ up to the wave that doubles the primitive cell. A point with * is interpolated, which is least sure for the lowest branches, and can make a real mode imaginary.", "A negative frequency is an imaginary one.", "The values leave out spin–orbit coupling.", "The remaining notes are on the crystal's structure and ground state.", "r²SCAN+U can choose the wrong magnetic order, or give one to a crystal that really has none."], "caution": "Some of these results are doubtful; see the notes after them.", "values": {"has_imaginary_modes": true, "most_imaginary_frequency_cm-1": -163, "most_imaginary_at": "M", "highest_frequency_cm-1": 921, "optical_frequencies_at_gamma_cm-1": [-161, -161, 54, 54, 70, 91, 91, 187, 187, 209, 219, 223, 223, 236, 254, 254, 287, 290, 293, 300, 300, 311, 321, 324, 324, 353, 353, 358, 358, 417, 417, 457, 457, 461, 478, 482, 534, 553, 586, 586, 637, 637, 641, 652, 663, 718, 763, 921], "frequencies_at_zone_boundary_cm-1": {"M": [-163, -58, 37, 38, 62, 62, 62, 77, 108, 108, 157, 210, 213, 230, 246, 246, 246, 266, 266, 275, 280, 314, 318, 329, 330, 343, 343, 352, 352, 365, 381, 408, 408, 436, 438, 461, 467, 478, 491, 527, 569, 598, 598, 604, 633, 633, 637, 683, 683, 797, 797], "Z": [-145, -145, 44, 44, 59, 59, 122, 122, 158, 160, 160, 178, 195, 203, 206, 206, 217, 228, 233, 233, 271, 287, 293, 311, 311, 314, 314, 320, 320, 320, 344, 363, 363, 426, 426, 450, 450, 479, 482, 589, 589, 606, 634, 634, 645, 652, 684, 695, 723, 783, 879], "X": [-131, 65, 71, 82, 89, 117, 126, 147, 150, 152, 158, 169, 170, 173, 188, 190, 240, 242, 244, 261, 274, 277, 292, 302, 314, 317, 320, 324, 344, 353, 354, 400, 402, 414, 420, 449, 452, 455, 456, 595, 601, 611, 617, 621, 630, 649, 663, 670, 671, 758, 766], "R": [-130, 36, 44, 115, 123, 126, 142, 150, 152, 167, 181, 185, 188, 192, 206, 206, 225, 226, 230, 235, 246, 246, 268, 278, 280, 285, 288, 377, 383, 386, 390, 396, 400, 403, 404, 409, 422, 451, 454, 596, 613, 614, 615, 635, 642, 665, 680, 706, 710, 711, 716], "A": [-113, 47, 48, 67, 67, 74, 85, 140, 155, 166, 194, 194, 196, 199, 199, 225, 238, 243, 259, 266, 266, 282, 292, 293, 314, 338, 338, 348, 348, 352, 352, 394, 408, 418, 435, 462, 469, 475, 487, 546, 554, 611, 618, 618, 631, 655, 655, 727, 727, 779, 779]}, "dispersion_cm-1": {"(ζ, 0, 0)": {"ζ = 0": [-161, -161, 0, 0, 0, 54, 54, 70, 91, 91, 187, 187, 209, 219, 223, 223, 236, 254, 254, 287, 290, 293, 300, 300, 311, 321, 324, 324, 353, 353, 358, 358, 417, 417, 457, 457, 461, 478, 482, 534, 553, 586, 586, 637, 637, 641, 652, 663, 718, 763, 921], "ζ = 1/4*": [-148, -119, 44, 70, 80, 87, 91, 95, 104, 111, 180, 188, 198, 209, 210, 218, 241, 245, 255, 272, 275, 287, 291, 307, 308, 321, 324, 331, 344, 351, 363, 382, 391, 395, 444, 455, 459, 470, 475, 564, 584, 590, 611, 624, 636, 647, 651, 674, 702, 722, 871], "ζ = 1/2": [-131, 65, 71, 82, 89, 117, 126, 147, 150, 152, 158, 169, 170, 173, 188, 190, 240, 242, 244, 261, 274, 277, 292, 302, 314, 317, 320, 324, 344, 353, 354, 400, 402, 414, 420, 449, 452, 455, 456, 595, 601, 611, 617, 621, 630, 649, 663, 670, 671, 758, 766]}, "(ζ, ζ, 0)": {"ζ = 0": [-161, -161, 0, 0, 0, 54, 54, 70, 91, 91, 187, 187, 209, 219, 223, 223, 236, 254, 254, 287, 290, 293, 300, 300, 311, 321, 324, 324, 353, 353, 358, 358, 417, 417, 457, 457, 461, 478, 482, 534, 553, 586, 586, 637, 637, 641, 652, 663, 718, 763, 921], "ζ = 1/4*": [-156, -65, -48, 51, 53, 73, 98, 136, 136, 146, 169, 178, 184, 195, 209, 237, 250, 257, 259, 262, 288, 293, 296, 308, 319, 320, 329, 339, 347, 348, 366, 384, 388, 415, 435, 453, 460, 468, 480, 542, 576, 606, 609, 631, 643, 652, 657, 681, 700, 700, 844], "ζ = 1/2": [-163, -58, 37, 38, 62, 62, 62, 77, 108, 108, 157, 210, 213, 230, 246, 246, 246, 266, 266, 275, 280, 314, 318, 329, 330, 343, 343, 352, 352, 365, 381, 408, 408, 436, 438, 461, 467, 478, 491, 527, 569, 598, 598, 604, 633, 633, 637, 683, 683, 797, 797]}, "(0, 0, ζ)": {"ζ = 0": [-161, -161, 0, 0, 0, 54, 54, 70, 91, 91, 187, 187, 209, 219, 223, 223, 236, 254, 254, 287, 290, 293, 300, 300, 311, 321, 324, 324, 353, 353, 358, 358, 417, 417, 457, 457, 461, 478, 482, 534, 553, 586, 586, 637, 637, 641, 652, 663, 718, 763, 921], "ζ = 1/4*": [-154, -154, 29, 29, 57, 57, 94, 100, 100, 120, 180, 180, 203, 208, 218, 218, 234, 240, 240, 264, 287, 293, 298, 302, 302, 319, 320, 320, 338, 338, 362, 362, 394, 421, 421, 454, 454, 479, 482, 579, 588, 588, 604, 636, 636, 644, 665, 680, 721, 771, 902], "ζ = 1/2": [-145, -145, 44, 44, 59, 59, 122, 122, 158, 160, 160, 178, 195, 203, 206, 206, 217, 228, 233, 233, 271, 287, 293, 311, 311, 314, 314, 320, 320, 320, 344, 363, 363, 426, 426, 450, 450, 479, 482, 589, 589, 606, 634, 634, 645, 652, 684, 695, 723, 783, 879]}}, "density_of_states": {"bin_width_cm-1": 50, "percent_of_modes": [1, 6, 7, 8, 9, 11, 10, 7, 7, 6, 1, 4, 8, 6, 3, 1, 1, 0, 0], "percent_imaginary": 3.7}, "mean_frequency_cm-1": null, "zero_point_energy_meV_per_atom": null, "vibrational_entropy_J_per_K_mol_atoms": null, "isochoric_heat_capacity_J_per_K_mol_atoms": null}, "structure": {"cell": {"a": 5.284, "c": 7.645}, "sites": [["Mg", "1a", 0, 0, 0], ["W", "4m", 0, 0.5, 0.2533], ["O", "2e", 0.5, 0, 0], ["O", "2f", 0.5, 0, 0.5], ["O", "4n", 0.1837, 0.1837, 0.2289], ["O", "4n", 0.3026, 0.3026, 0.7479]], "relaxed_in": "r²SCAN+U (U = 3 eV on W)", "starting_structure": "a calculated one from the Materials Project"}, "ground_state": {"method": "r²SCAN+U", "program": "our DFT code", "energy_above_hull_meV_per_atom": 113, "magnetic_order": "antiferromagnetic"}, "notes_on_the_results": {"notes": ["The imaginary modes weren't calculated again with more k-points, although too few can make one where the bands are steep.", "There are imaginary modes at 6 of the 6 wavevectors that were calculated. The lowest calculated mode is 163i cm⁻¹ at M. It has 99% of its kinetic energy on O. O moves furthest. So the crystal, as calculated, would distort at 0 K, unless zero-point motion prevents it. Heat can make such a structure stable, which harmonic phonons can't show.", "The sums over the modes don't count as values, since they need every mode to be real. With every imaginary mode, which is 3.7% of all, taken as a real one of the same size, the sums over the zone give a mean frequency of 354 cm⁻¹, a zero-point energy of 65.8 meV per atom, and at 298 K an entropy of 20.3 and a heat capacity of 19.1 J/(K·mol of atoms). The lowest gap in the spectrum runs from 491 to 527 cm⁻¹.", "It's calculated as a metal, without LO–TO splitting, so if the real crystal has a gap, the top of each band of modes may be too low.", "The forces are those of its calculated antiferromagnetic order at 0 K.", "The remaining notes are on the crystal's structure and ground state.", "The crystal's relaxation began in space group P-4 with 17 atoms in the primitive cell, and ended within 0.03 Å of the higher symmetry of space group P-42m.", "Another structure of this formula, one from the Materials Project in space group Pm, lies 34 meV per atom below the crystal.", "The ground state's Fermi level lies about 1.2 eV above a gap of about 1.3 eV, with 4 electrons between them for every 34 atoms.", "The crystal comes out as a metal with its U, which suits insulators: a U favours moments, and an order of charges or orbitals that would open a gap can be missed."]}, "run_times": {"this_property": ["Our DFT code, r²SCAN+U single point, 70 runs (spin-polarised): from 34 s (34 atoms, 128 k-points) to 2.9 min (68 atoms, 64 k-points) on 16 vCPUs (AMD EPYC), summing to 2.2 h.", "phonopy, phonon spectrum and thermal properties from given force constants (17 atoms): 2 s on 4 vCPUs (AMD EPYC).", "phonopy, phonon density of states from given force constants (17 atoms): 2 s on 4 vCPUs (AMD EPYC).", "phonopy, phonon dispersion from given force constants (17 atoms): 1 s on 4 vCPUs (AMD EPYC).", "Together these used 35 vCPU-hours."]}}